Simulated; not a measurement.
{"formula": "Mg3AgGa", "space_group": "C2/m", "property": "optical response and colour of a metal", "method": {"name": "r²SCAN", "program": "dft", "known_error": "In our tests on 21 metals, its reflectance near 633 nm missed the measured one by 4 percentage points in the median, but by 19 to 28 in copper, TiN and AuAl₂, and in an earlier test by 38 in VN."}, "notes": ["The spectrum is that of independent particles, without local fields or spin–orbit coupling. The free electrons' damping isn't calculated, but taken as 0.1 eV. The transitions between bands are smeared by 0.1 eV, and their lifetimes, which would smooth peaks and dips, are left out.", "A reflectance is a flat surface's at normal incidence, and the colour is that of its mirror reflection in daylight. They and ε are means over polarisations. The film is free-standing and has that mean ε, and the sunlight is AM1.5G. The sphere is far smaller than the wavelength, and a value for a range is a mean over photon energy.", "r²SCAN puts the filled d bands of Ag too high, so any transitions from them begin too low, in a true metal by some tenths of an eV.", "The lowest plasmon is taken as the first energy at which ε₁ rises through zero with an ε₂ under 2, or under 5 if that zero is sharp. The strongest peak of energy loss can lie far higher. Over 8 eV ε₁ often grazes zero, so the plasmon can be many eV wide, and another zero could have counted. Its energy hasn't been tested against measurement."], "values": {"unscreened_plasma_energy_of_free_electrons_eV": 6.02, "least_unscreened_plasma_energy_over_polarisations_eV": 5.5, "polarisation_of_plasmon_and_onset": "in the direction in which the crystal conducts best", "lowest_plasmon_eV": 11.39, "interband_onset_eV": null, "reflectance_percent": {"450 nm": 82, "550 nm": 81, "633 nm": 80, "650 nm": 80}, "permittivity_at_633_nm": {"ε1": -28, "ε2": 25}, "interband_ε2": {"0.5 eV": 124, "0.75 eV": 86, "1 eV": 61, "1.25 eV": 47, "1.5 eV": 37, "2 eV": 23, "3 eV": 6.7, "5 eV": 1.5}, "plasmonic_quality_−ε1/ε2_at_633_nm": 1.1, "colour_CIELAB": {"L*": 92, "a*": 0, "b*": -1, "C*": 1}, "sunlight_absorbed_by_an_opaque_piece_percent": 19, "daylight_through_a_10_nm_film_percent": 15, "width_of_hyperbolic_range_eV": 0.0, "absorption_of_a_small_sphere_in_water_um2_per_um3": {"400 to 700 nm": 7.1, "700 to 1350 nm": 2.3}, "mean_interband_ε2_from_800_to_2500_nm": 67}, "structure": {"cell": {"a": 10.448, "b": 4.833, "c": 7.982, "beta": 107.71}, "sites": [["Mg", "4i", 0.0708, 0, 0.3497], ["Mg", "4i", 0.2497, 0, 0.747], ["Mg", "4i", 0.4279, 0, 0.1449], ["Ag", "4i", 0.1404, 0, 0.0349], ["Ga", "4i", 0.3652, 0, 0.4623]], "relaxed_in": "r²SCAN", "starting_structure": "a calculated one from the Alexandria database"}, "ground_state": {"method": "r²SCAN", "program": "dft", "energy_above_hull_meV_per_atom": 61, "magnetic_order": "none"}, "notes_on_the_results": {"notes": ["The free electrons' plasma energy is 6.02 eV (6.6 perpendicular to the bc plane, 5.9 along b and 5.5 along c). The plasmon is given for light polarised in the direction in which the crystal conducts best. With the transitions between bands, the lowest plasmon lies at 11.39 eV, where that polarisation's ε₁ rises through zero and ε₂, with the free electrons' part, is 0.45.", "For light polarised in the direction in which the crystal conducts best, the ε₂ of the transitions between bands is already over 1 at 0.3 eV, the lowest energy that is looked at, so no onset is given. A clear window, in which it stays under 1 just above the plasmon, is looked for only where the plasmon lies under 5 eV.", "At 633 nm, by axis, ε is −35 + 15i at 7° from a, −27 + 24i along b and −21 + 36i nearly perpendicular to the ab plane. Depending on the polarisation, the reflectance runs from 74 to 89%, a contrast of 15 points.", "The absorption of a small sphere of it in water has no strong, clear peak between 0.5 and 5 eV, but rises to 247 μm² per μm³ by 5 eV. The sphere's plasmon needs ε₁ near −3.5 and a small ε₂."]}, "run_times": {"this_property": ["r²SCAN single point with independent-particle optics (10 atoms, 384 k-points, 192-point k-mesh for the optics, 119 bands, k·p interpolation between the k-points): 42 s on 16 vCPUs (AMD EPYC)."]}}